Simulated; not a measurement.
{"formula": "CoNi3Ir2", "space_group": "Fddd", "property": "Bader charges", "method": {"name": "r²SCAN, with Bader's analysis of the density", "program": "our DFT code", "known_error": "In our tests on over 100 crystals, our DFT code's and VASP's mean charges of an element differed by 0.01 e in the median, and by about 0.3 e at most, in perchlorates, where our DFT code's match a calculation with all the electrons."}, "notes": ["A Bader charge is not an oxidation state: in a salt it's usually smaller, and in an alloy it also counts how the atoms share the space.", "Our own script averages the atoms' charges, and gives any maximum of the density on a bond between two like atoms of a non-metal or metalloid to those atoms.", "Electrons between the atoms, as in an electride, count as an atom's unless the density has a maximum there.", "The values leave out spin–orbit coupling.", "The remaining notes are on the crystal's structure and ground state.", "r²SCAN puts the magnetic metals Cr, Fe and Co too low in energy beside many of their compounds, so one that has been made can seem unstable, most of all where that element is among its competing phases.", "r²SCAN can give a metal moments that are too large, or that the real one lacks, and can choose the wrong order."], "structure": {"origin_choice": 2, "cell": {"a": 5.147, "b": 7.276, "c": 15.384}, "sites": [["Co", "8a", 0.125, 0.125, 0.125], ["Ni", "8b", 0.125, 0.125, 0.625], ["Ni", "16g", 0.125, 0.125, 0.4579], ["Ir", "16g", 0.125, 0.125, 0.2935]], "relaxed_in": "r²SCAN", "starting_structure": "a calculated one from the Alexandria database"}, "values": {"mean_charges_e": {"Co": 0.4, "Ni": 0.19, "Ir": -0.49}, "mean_basin_volumes_Å3": {"Co": 9.7, "Ni": 10.2, "Ir": 15.9}}, "ground_state": {"method": "r²SCAN", "program": "our DFT code", "energy_above_hull_meV_per_atom": 43, "magnetic_order": "ferromagnetic"}, "run_times": {"this_property": ["Our DFT code, r²SCAN single point with Bader charges (12 atoms, 720 k-points, spin-polarised): 1.7 min on 16 vCPUs (Intel Xeon)."]}}